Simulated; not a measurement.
{"material": "amorphous SiO₂/largely crystalline HfO₂ with an oxide layer of 75% Ge and 25% Ce", "family": "dipole layers between amorphous silica and largely crystalline hafnia", "design": {"dopant": "Ge", "codopant": "Ce", "share": 25}, "added_cations_1e14_per_cm2": {"Ce": 1.81, "Ge": 5.44}, "method": "Learned potentials made this structure. NEP89 quenched the two films, and PET-MAD relaxed them, and then, with every mass set to 25 u, melted the middle of the stack at 5000 K, held it at 3200 K for 4.5 ps, cooled it to 1400 K in 9 ps and then to 100 K, and relaxed it. r²SCAN at 500 eV (PAW, Γ point, dipole correction) then relaxed it for up to 12 steps, towards 0.12 eV/Å. Atoms tagged 0 stayed where the potentials put them, and those tagged 2 moved as one body. The undoped stacks' and crystalline oxides' values were calculated beforehand in the DFT code, with the same PAW files. A threshold shift is the vacuum step of a blank, which is the same stack with a layer of HfO₂, less this stack's.", "check_against_measurements": "This method missed its check: for six elements, differences between mean shifts were 0.32 V off, where 0.25 was allowed and predicting no change gives 0.44. That supports a large change's direction, and not its size. The other quantities are unchecked. No measured shift was compared for Ce. No measured shift was compared for Ge.", "limits": "There is no silicon channel, gate metal or fixed charge, and the layer was put at the interface by hand. The potentials have no explicit long-range electrostatics. PET-MAD's energies favour large dipoles more than r²SCAN's do, so it probably exaggerates differences between layers. The slab's free faces can set its gap. The melt's height is fixed by an assumed volume for each oxide, which the added thickness mostly repeats.", "note": "This is one small glass. Its step scatters from glass to glass by 0.6 to 1.2 V, depending on the layer, so only the mean of many is a prediction. A state's shares are as the DFT code divides it among the atoms, and another division would give other shares.", "zero_of_the_shifts": "The blank only adds HfO₂ to HfO₂, which should shift nothing, yet its vacuum step lies 0.26 ± 0.05 V from that of the stack with no layer, for an unknown cause. So the zero of these shifts is unsure by about that much, and those from the blank were mostly more negative than the measured ones.", "threshold_shift_of_all_cells_V": {"mean": -0.281, "standard_error": 0.07, "cells": 121, "mean_from_the_stack_with_no_layer": -0.006}, "r2SCAN": {"vacuum_step_hafnia_less_silica_eV": 0.469, "slab_gap_eV": 1.236, "highest_filled_state_shares": {"Si": 0.0, "O": 0.96, "Hf": 0.04, "Ge": 0.0, "Ce": 0.0}, "lowest_empty_state_shares": {"Si": 0.0, "O": 0.04, "Hf": 0.0, "Ge": 0.0, "Ce": 0.96}, "threshold_shift_V": -0.866, "largest_force_left_eV_per_angstrom": 0.114, "dopants": {"Ce": {"effective_coordination_number": 3.56, "oxygen_bond_angstrom": 2.133, "share_of_its_oxygens_on_Si": 0.38, "share_of_its_oxygens_on_Hf": 0.5}, "Ge": {"effective_coordination_number": 4.2, "oxygen_bond_angstrom": 1.775, "share_of_its_oxygens_on_Si": 0.17, "share_of_its_oxygens_on_Hf": 0.67}}, "Si_O_Si_bridges": 44, "oxygens_on_one_Si": 8, "O_O_bonds": 0}, "structure_from_the_learned_potentials": {"cell_angstrom": [10.5, 10.5, 30.0], "elements": "Si O O Si Si Si Si O O Si Si O Si O O O O O O Si O O Si O O O O Si O Si O Si O O O O O O Si O O O Si O Si O Si Si O Si O Si Si O O Si O O O O O O O Si O Si O O O O O O O O O O Hf O O O O O O Hf Hf O Hf Hf Hf Hf O Hf O O Hf Hf Hf O O O O O O Hf Hf O O O O O O O Hf O O Hf O O O O O Hf O Hf O O O O O O O Hf O Hf O Hf Hf O O O Hf O Hf Hf O O O O O Ge O O O O Ce O O O Ge O O Ge Ge Ge Ge Ce O O", "tags": "111001111100101010001101100110101000101010111000011100101001101101110101111211211211111112111211211121221121112122111221211122121221121121112211111111111111111111111111", "positions_angstrom": [[0.223, 0.934, 12.548], [4.35, 4.378, 10.652], [0.669, 8.305, 10.456], [3.596, 3.694, 6.485], [5.059, 10.08, 8.305], [7.29, 2.952, 13.445], [1.73, 7.487, 11.369], [10.16, 9.966, 12.175], [9.918, 1.915, 11.551], [10.427, 7.246, 13.974], [6.963, 6.134, 8.073], [6.933, 4.547, 8.363], [9.919, 9.306, 10.716], [4.485, 0.013, 5.095], [3.062, 5.168, 15.652], [4.47, 0.942, 7.609], [4.212, 0.179, 12.003], [0.477, 1.61, 7.752], [4.698, 9.013, 7.158], [1.615, 8.083, 6.944], [7.131, 8.515, 13.777], [10.268, 5.846, 9.194], [4.222, 6.594, 6.438], [0.17, 4.379, 11.315], [8.256, 3.685, 10.431], [10.227, 4.294, 7.094], [6.672, 10.283, 8.472], [4.315, 9.304, 11.094], [1.785, 1.035, 12.12], [5.058, 1.201, 6.092], [8.71, 3.686, 12.96], [3.952, 9.093, 5.694], [9.949, 10.424, 9.557], [4.401, 7.62, 5.158], [2.312, 8.982, 5.735], [0.42, 6.954, 6.872], [1.074, 7.415, 12.845], [8.428, 6.353, 7.37], [4.338, 3.188, 9.525], [5.656, 6.439, 7.181], [8.476, 8.574, 10.759], [4.059, 3.789, 8.033], [3.251, 1.52, 11.705], [3.376, 2.003, 10.147], [7.255, 3.257, 9.257], [4.502, 2.638, 5.641], [7.608, 0.792, 7.573], [0.862, 3.185, 7.569], [8.03, 2.126, 8.444], [7.053, 7.82, 10.716], [9.906, 8.525, 14.784], [0.885, 4.995, 10.006], [9.959, 5.845, 7.611], [2.048, 3.235, 6.469], [5.851, 8.816, 11.252], [10.395, 0.1, 8.006], [6.789, 7.208, 9.266], [1.39, 3.783, 8.996], [3.802, 5.15, 5.837], [4.155, 9.732, 9.565], [6.996, 6.554, 11.712], [8.996, 0.065, 7.144], [8.411, 0.002, 18.242], [4.627, 4.087, 12.236], [0.916, 9.347, 7.745], [9.396, 3.425, 11.528], [5.843, 2.576, 9.646], [3.172, 8.243, 11.478], [6.688, 1.162, 6.257], [1.957, 6.052, 10.619], [2.917, 7.122, 7.353], [6.742, 5.651, 14.418], [3.982, 2.36, 20.755], [1.434, 3.744, 20.238], [6.948, 1.909, 20.137], [6.901, 0.265, 24.905], [6.156, 6.822, 17.362], [2.234, 4.38, 17.932], [8.831, 6.042, 23.265], [0.038, 5.375, 17.436], [4.94, 6.811, 15.803], [10.095, 4.001, 22.524], [7.599, 3.167, 15.018], [7.114, 3.748, 19.021], [8.916, 9.157, 16.408], [5.487, 4.825, 17.995], [3.188, 1.196, 19.245], [5.496, 6.322, 20.344], [0.29, 2.333, 21.505], [5.428, 5.842, 23.774], [9.272, 7.378, 21.04], [5.805, 2.4, 21.783], [2.351, 6.936, 18.429], [3.741, 9.433, 23.733], [7.151, 10.229, 20.157], [10.487, 5.933, 21.994], [7.767, 7.62, 22.559], [9.057, 4.28, 19.181], [0.008, 2.846, 16.354], [1.42, 1.586, 18.246], [6.813, 4.843, 24.749], [7.413, 0.228, 15.816], [0.533, 7.542, 23.029], [5.661, 9.884, 23.714], [3.112, 8.546, 19.597], [9.163, 10.061, 20.474], [7.575, 2.708, 22.815], [6.389, 6.142, 22.103], [6.032, 4.217, 20.581], [3.689, 7.574, 21.315], [2.153, 2.505, 22.65], [3.662, 5.214, 20.16], [2.905, 0.576, 22.477], [6.226, 7.912, 23.885], [7.228, 6.253, 19.263], [9.269, 6.409, 18.804], [3.061, 9.907, 18.011], [6.546, 0.297, 22.098], [4.787, 4.128, 22.752], [3.741, 10.214, 20.65], [3.674, 6.573, 24.277], [3.074, 4.014, 21.8], [7.095, 1.385, 13.118], [10.5, 0.095, 18.982], [8.71, 9.299, 23.176], [10.054, 0.833, 22.62], [9.915, 1.98, 19.675], [9.066, 2.429, 24.854], [1.097, 9.059, 19.974], [2.002, 5.668, 22.242], [4.621, 1.319, 23.301], [0.313, 3.37, 18.37], [0.515, 6.063, 19.971], [8.343, 0.957, 23.735], [5.888, 10.48, 18.544], [10.365, 9.254, 21.909], [8.467, 4.084, 23.95], [7.984, 5.683, 16.989], [1.557, 0.957, 20.718], [4.509, 9.876, 15.408], [2.624, 7.7, 23.032], [1.62, 9.632, 22.781], [4.108, 3.823, 17.006], [1.75, 6.343, 16.511], [5.055, 3.755, 15.279], [7.072, 2.504, 17.468], [4.232, 5.418, 13.08], [6.688, 8.409, 20.916], [4.154, 2.076, 17.775], [7.393, 6.853, 13.377], [7.211, 8.303, 16.788], [10.474, 1.277, 14.103], [0.426, 6.083, 14.99], [2.166, 8.235, 15.954], [6.064, 10.285, 14.074], [9.772, 8.092, 17.863], [3.744, 2.752, 12.622], [6.158, 3.717, 12.569], [2.97, 9.758, 16.225], [9.105, 6.445, 13.418], [2.27, 0.766, 15.556], [4.812, 5.423, 14.749], [2.094, 5.435, 19.405], [0.612, 1.283, 15.756], [6.982, 0.793, 17.445], [8.958, 4.664, 15.477], [10.442, 0.046, 16.799], [4.9, 7.59, 18.823]]}, "structure_after_r2SCAN": {"cell_angstrom": [10.5, 10.5, 30.0], "elements": "Si O O Si Si Si Si O O Si Si O Si O O O O O O Si O O Si O O O O Si O Si O Si O O O O O O Si O O O Si O Si O Si Si O Si O Si Si O O Si O O O O O O O Si O Si O O O O O O O O O O Hf O O O O O O Hf Hf O Hf Hf Hf Hf O Hf O O Hf Hf Hf O O O O O O Hf Hf O O O O O O O Hf O O Hf O O O O O Hf O Hf O O O O O O O Hf O Hf O Hf Hf O O O Hf O Hf Hf O O O O O Ge O O O O Ce O O O Ge O O Ge Ge Ge Ge Ce O O", "tags": "111001111100101010001101100110101000101010111000011100101001101101110101111211211211111112111211211121221121112122111221211122121221121121112211111111111111111111111111", "positions_angstrom": [[0.286, 0.876, 12.614], [4.371, 4.341, 10.707], [0.688, 8.288, 10.499], [3.596, 3.694, 6.485], [5.059, 10.08, 8.305], [7.321, 2.955, 13.59], [1.756, 7.454, 11.393], [10.161, 9.94, 12.209], [9.948, 1.898, 11.687], [10.59, 7.14, 14.094], [6.963, 6.134, 8.073], [6.933, 4.547, 8.363], [9.942, 9.301, 10.736], [4.485, 0.013, 5.095], [3.253, 4.986, 15.782], [4.47, 0.942, 7.609], [4.26, 0.133, 11.992], [0.477, 1.61, 7.752], [4.698, 9.013, 7.158], [1.615, 8.083, 6.944], [7.248, 8.356, 13.812], [10.264, 5.838, 9.195], [4.222, 6.594, 6.438], [0.149, 4.354, 11.316], [8.262, 3.621, 10.459], [10.227, 4.294, 7.094], [6.672, 10.283, 8.472], [4.368, 9.246, 11.119], [1.82, 0.946, 12.095], [5.058, 1.201, 6.092], [8.705, 3.686, 13.008], [3.952, 9.093, 5.694], [9.988, 10.423, 9.571], [4.401, 7.62, 5.158], [2.312, 8.982, 5.735], [0.42, 6.954, 6.872], [1.14, 7.345, 12.882], [8.428, 6.353, 7.37], [4.34, 3.185, 9.541], [5.656, 6.439, 7.181], [8.495, 8.582, 10.734], [4.059, 3.789, 8.033], [3.288, 1.456, 11.705], [3.395, 1.977, 10.15], [7.261, 3.257, 9.264], [4.502, 2.638, 5.641], [7.608, 0.792, 7.573], [0.862, 3.185, 7.569], [8.03, 2.126, 8.444], [7.114, 7.751, 10.761], [10.079, 8.428, 14.895], [0.87, 4.98, 10.017], [9.959, 5.845, 7.611], [2.048, 3.235, 6.469], [5.874, 8.683, 11.311], [10.395, 0.1, 8.006], [6.797, 7.154, 9.308], [1.39, 3.783, 8.996], [3.802, 5.15, 5.837], [4.215, 9.676, 9.584], [7.215, 6.473, 11.737], [8.996, 0.065, 7.144], [8.677, -0.238, 18.422], [4.652, 4.011, 12.293], [0.916, 9.347, 7.745], [9.388, 3.391, 11.582], [5.846, 2.576, 9.636], [3.2, 8.203, 11.491], [6.688, 1.162, 6.257], [1.956, 6.024, 10.624], [2.917, 7.122, 7.353], [6.826, 5.491, 14.416], [4.329, 2.155, 20.924], [1.814, 3.507, 20.388], [7.253, 1.71, 20.299], [7.248, 0.064, 25.074], [6.419, 6.637, 17.487], [2.542, 4.19, 18.082], [9.178, 5.84, 23.434], [0.335, 5.198, 17.546], [5.146, 6.6, 15.977], [10.442, 3.8, 22.693], [7.79, 3.119, 15.142], [7.384, 3.499, 19.166], [9.168, 8.95, 16.604], [5.822, 4.581, 18.075], [3.489, 1.021, 19.421], [5.844, 6.144, 20.519], [0.635, 2.133, 21.694], [5.776, 5.64, 23.944], [9.601, 7.148, 21.186], [6.146, 2.217, 21.971], [2.637, 6.742, 18.593], [4.088, 9.232, 23.902], [7.459, 10.02, 20.338], [10.83, 5.736, 22.173], [8.114, 7.418, 22.728], [9.32, 4.069, 19.171], [0.29, 2.68, 16.491], [1.701, 1.383, 18.406], [7.16, 4.642, 24.918], [7.674, 0.056, 15.973], [0.88, 7.341, 23.198], [6.008, 9.683, 23.884], [3.439, 8.349, 19.748], [9.478, 9.888, 20.654], [7.922, 2.507, 22.984], [6.737, 5.942, 22.271], [6.366, 4.041, 20.741], [4.011, 7.386, 21.468], [2.5, 2.304, 22.819], [4.01, 5.024, 20.314], [3.252, 0.375, 22.646], [6.574, 7.711, 24.054], [7.534, 6.065, 19.357], [9.576, 6.2, 18.979], [3.33, 9.734, 18.169], [6.893, 0.096, 22.267], [5.134, 3.927, 22.921], [4.06, 10.015, 20.792], [4.021, 6.372, 24.446], [3.42, 3.815, 21.961], [7.144, 1.359, 13.335], [10.798, -0.081, 19.159], [9.057, 9.098, 23.345], [10.401, 0.632, 22.789], [10.232, 1.819, 19.86], [9.413, 2.228, 25.023], [1.395, 8.871, 20.127], [2.349, 5.466, 22.412], [4.968, 1.118, 23.47], [0.64, 3.171, 18.526], [0.815, 5.77, 20.115], [8.69, 0.756, 23.905], [6.152, 10.284, 18.745], [10.714, 9.069, 22.08], [8.814, 3.883, 24.119], [8.28, 5.622, 16.992], [1.885, 0.756, 20.881], [4.726, 9.751, 15.584], [2.972, 7.499, 23.202], [1.967, 9.43, 22.95], [4.385, 3.635, 17.12], [1.989, 6.198, 16.664], [5.227, 3.572, 15.326], [7.348, 2.267, 17.608], [4.291, 5.313, 13.191], [7.014, 8.192, 21.076], [4.411, 1.899, 17.903], [7.547, 6.693, 13.434], [7.41, 8.171, 16.909], [10.645, 1.166, 14.199], [0.672, 6.013, 15.102], [2.378, 8.103, 16.115], [6.304, 10.157, 14.286], [10.055, 7.865, 17.996], [3.737, 2.689, 12.642], [6.177, 3.596, 12.618], [3.18, 9.618, 16.392], [9.256, 6.308, 13.608], [2.457, 0.582, 15.659], [4.943, 5.266, 14.846], [2.438, 5.226, 19.563], [0.803, 1.11, 15.849], [7.249, 0.562, 17.63], [9.258, 4.505, 15.616], [10.644, -0.093, 16.94], [5.191, 7.378, 18.976]]}, "run_times": ["melt and quench of 2 cells with the learned potential PET-MAD, 64 runs (168 atoms): 2,099 to 6,248 s each on 4 vCPUs (AMD EPYC, Intel Xeon).", "r²SCAN relaxation, 127 runs (168 atoms): 336 to 10,335 s each on 16 vCPUs (AMD EPYC, Intel Xeon).", "HSE06 single point, 4 runs (168 atoms): 605 to 1,280 s each on 16 vCPUs (AMD EPYC, Intel Xeon)."]}